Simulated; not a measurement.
{"material": "amorphous Be₀.₅Si₀.₅O₁.₂₉N₀.₁₄ on Si", "family": "amorphous insulators on silicon, germanium and other cubic channels", "design": {"channel": "Si", "host": "Be", "guest": "Si", "share": 0.5, "nitrogen": 0.1}, "what": "one cell of amorphous Be₀.₅Si₀.₅O₁.₂₉N₀.₁₄", "formula": "Be27N8O69Si27", "method": "Quenched from the melt with the learned potential PET-MAD, which also gave the vibrations, and relaxed with its cell in r²SCAN (our DFT code). The gap with vibrations is from one snapshot, so its difference from the gap at rest is noisy. A gap is at Γ. It passes over one filled level for every 20 anions, and up to as many empty ones that are spread over fewer than ten atoms. The optical permittivity is from r²SCAN in VASP.", "check_against_measurements": {"summary": "This method failed its check, against internal photoemission from one group on 12 channels and photoemission from seven groups on silicon. Between channels, a change in the insulator's conduction edge over the channel's valence edge was 0.68 eV off (root mean square), where 0.5 was allowed and predicting no change gives 0.70. A change of insulator was 0.69 eV off for electrons, against 0.64, and 0.87 for holes, against 0.92. Without silica, both were about twice as far off as predicting no change. Against internal photoemission, the conduction edges of insulators other than silica lay 0.5 eV too low on silicon, on average, and 0.5 eV too high on germanium. Barriers for holes were 0.7 eV too high on average, and Al₂O₃'s and HfO₂'s on silicon 0.9 to 2.3 eV too high. Nine of the alloy channels weren't compared, SiGe among them. The channel's gap, which the barrier for electrons subtracts, is unchecked, as are the density, the permittivity and the bonds.", "properties": {}}, "caveats": ["By our own rule, a cell is partly crystallised if its cations' strongest Bragg peak is over half a perfect crystal's. Glassy ones have 0.15 to 0.4 of it, and some lie between.", "The hybrid's gaps of these glasses can miss those of real films by about 2 eV either way. Silica's is 9.9 eV against a measured 8.9 (Afanas'ev and Stesmans, 2000)."], "quench_ps": 14.1, "partly_crystallised": false, "density_g_cm3": 2.427, "optical_permittivity_zz": 2.498, "gap_ev": {"r2scan": 5.242, "hse06": 6.362, "dielectric_dependent_pbe0": 8.554, "dielectric_dependent_pbe0_with_vibrations": 8.179}, "cations": {"Be": {"anions_around": 3.519, "median_bond_angstrom": 1.608}, "Si": {"anions_around": 4.0, "median_bond_angstrom": 1.638}}, "largest_force_left_ev_angstrom": 0.031, "structure_from_learned_potential": {"lattice_angstrom": [[11.51, 0.0, 0.0], [0.0, 11.51, 0.0], [0.0, 0.0, 11.51]], "sites_fractional": [["O", 0.0411, 0.8319, 0.9064], ["O", 0.6573, 0.3468, 0.2257], ["O", 0.6238, 0.1903, 0.0603], ["Be", 0.2052, 0.092, 0.0969], ["Be", 0.6976, 0.2427, 0.8897], ["Si", 0.4517, 0.0094, 0.4771], ["O", 0.0717, 0.0589, 0.0739], ["O", 0.9686, 0.3613, 0.5245], ["Be", 0.9929, 0.6838, 0.4201], ["O", 0.3081, 0.7399, 0.4997], ["Be", 0.0069, 0.2096, 0.816], ["O", 0.4688, 0.8955, 0.5594], ["O", 0.3048, 0.6869, 0.02], ["Be", 0.902, 0.3029, 0.0073], ["Si", 0.8994, 0.8665, 0.9017], ["O", 0.5877, 0.0827, 0.4597], ["Si", 0.0702, 0.3675, 0.621], ["Si", 0.8662, 0.0855, 0.3203], ["O", 0.7442, 0.4171, 0.7065], ["Be", 0.611, 0.3593, 0.7033], ["Be", 0.5151, 0.3522, 0.937], ["Be", 0.4822, 0.4406, 0.3991], ["O", 0.5828, 0.2581, 0.6043], ["Si", 0.7898, 0.452, 0.8351], ["O", 0.6241, 0.4847, 0.4133], ["O", 0.8497, 0.9372, 0.7913], ["Be", 0.0532, 0.7583, 0.0234], ["O", 0.604, 0.9304, 0.3147], ["O", 0.0434, 0.0789, 0.8067], ["O", 0.7701, 0.5681, 0.2614], ["O", 0.7736, 0.1443, 0.8521], ["O", 0.736, 0.1277, 0.2679], ["O", 0.0809, 0.5101, 0.6585], ["O", 0.794, 0.3431, 0.9235], ["O", 0.9461, 0.7431, 0.3153], ["Si", 0.6165, 0.5517, 0.992], ["O", 0.27, 0.9052, 0.8607], ["Si", 0.0802, 0.0201, 0.6778], ["Si", 0.4226, 0.5628, 0.7297], ["Si", 0.4292, 0.7453, 0.0524], ["O", 0.5627, 0.4278, 0.0357], ["O", 0.8342, 0.3849, 0.3551], ["Be", 0.1857, 0.5178, 0.7465], ["Si", 0.6673, 0.157, 0.5598], ["N", 0.5728, 0.2874, 0.8253], ["O", 0.0082, 0.4085, 0.0347], ["O", 0.2752, 0.0032, 0.1665], ["N", 0.7275, 0.0491, 0.6411], ["O", 0.7434, 0.6982, 0.4325], ["Be", 0.4488, 0.261, 0.561], ["O", 0.1166, 0.6446, 0.4508], ["Si", 0.7175, 0.2274, 0.1583], ["O", 0.431, 0.2624, 0.1499], ["N", 0.6823, 0.5574, 0.8591], ["Be", 0.0666, 0.7962, 0.2559], ["Si", 0.5525, 0.9411, 0.9645], ["O", 0.5321, 0.6459, 0.0549], ["O", 0.3037, 0.5063, 0.6757], ["Si", 0.2906, 0.5524, 0.9677], ["O", 0.434, 0.6976, 0.6878], ["O", 0.4599, 0.4529, 0.2666], ["Be", 0.4842, 0.1796, 0.0482], ["O", 0.8064, 0.0077, 0.4258], ["O", 0.0408, 0.839, 0.1305], ["Be", 0.725, 0.6419, 0.163], ["O", 0.6265, 0.9699, 0.8501], ["O", 0.9332, 0.6481, 0.5386], ["O", 0.3833, 0.099, 0.7822], ["Si", 0.3222, 0.3194, 0.0706], ["Be", 0.6302, 0.6204, 0.4545], ["O", 0.8341, 0.8433, 0.581], ["O", 0.4027, 0.5473, 0.8713], ["Be", 0.0866, 0.1022, 0.9407], ["Si", 0.4357, 0.7546, 0.5555], ["O", 0.8463, 0.2477, 0.1174], ["O", 0.9457, 0.189, 0.3667], ["O", 0.6251, 0.9294, 0.083], ["Si", 0.0326, 0.5243, 0.9552], ["Si", 0.8061, 0.7088, 0.5591], ["O", 0.2909, 0.5885, 0.3133], ["Be", 0.148, 0.8668, 0.8206], ["Be", 0.311, 0.3911, 0.587], ["Be", 0.7963, 0.6317, 0.929], ["N", 0.4404, 0.8199, 0.1828], ["O", 0.4148, 0.3748, 0.494], ["O", 0.1877, 0.0925, 0.6328], ["O", 0.0222, 0.3062, 0.7345], ["Si", 0.4313, 0.2368, 0.807], ["O", 0.8821, 0.954, 0.0132], ["O", 0.9662, 0.0358, 0.5898], ["O", 0.8251, 0.7548, 0.9198], ["Be", 0.6674, 0.0297, 0.3606], ["Si", 0.5897, 0.8558, 0.2015], ["O", 0.0275, 0.6344, 0.0381], ["Be", 0.661, 0.5518, 0.7143], ["Si", 0.7194, 0.4492, 0.3141], ["O", 0.699, 0.7604, 0.2125], ["N", 0.3935, 0.2782, 0.9442], ["O", 0.4482, 0.0433, 0.9825], ["Si", 0.2388, 0.6937, 0.3853], ["O", 0.1988, 0.2538, 0.1015], ["Si", 0.9795, 0.9647, 0.112], ["O", 0.0158, 0.2249, 0.9508], ["O", 0.2278, 0.1031, 0.9542], ["N", 0.3086, 0.4651, 0.0858], ["O", 0.3806, 0.971, 0.3636], ["O", 0.4755, 0.826, 0.9444], ["O", 0.1032, 0.8848, 0.6988], ["O", 0.7434, 0.5828, 0.0508], ["O", 0.3985, 0.1233, 0.5424], ["Be", 0.3079, 0.1378, 0.6464], ["Be", 0.3455, 0.511, 0.2236], ["Be", 0.5184, 0.3749, 0.1752], ["O", 0.9079, 0.5307, 0.8701], ["Si", 0.326, 0.0259, 0.8937], ["N", 0.2044, 0.8098, 0.2976], ["O", 0.3696, 0.2793, 0.685], ["O", 0.7736, 0.227, 0.5017], ["O", 0.9283, 0.9958, 0.2382], ["O", 0.5204, 0.6798, 0.477], ["N", 0.1666, 0.5268, 0.8849], ["O", 0.5376, 0.49, 0.6895], ["O", 0.1912, 0.3387, 0.5646], ["Be", 0.0571, 0.6008, 0.5661], ["Be", 0.0893, 0.3001, 0.0363], ["O", 0.7183, 0.6462, 0.6419], ["Si", 0.3179, 0.9018, 0.252], ["Be", 0.8045, 0.7123, 0.3126], ["Si", 0.7406, 0.0278, 0.7891], ["Si", 0.8398, 0.9807, 0.5678], ["Si", 0.8837, 0.2913, 0.4439]]}, "structure_after_r2scan": {"lattice_angstrom": [[11.195, -0.215, 0.018], [-0.215, 11.6, 0.081], [0.018, 0.081, 11.69]], "sites_fractional": [["O", 0.0383, 0.8355, 0.9122], ["O", 0.6515, 0.3419, 0.2296], ["O", 0.6204, 0.1872, 0.0655], ["Be", 0.2043, 0.0862, 0.0903], ["Be", 0.7165, 0.2467, 0.8685], ["Si", 0.449, 0.0066, 0.4759], ["O", 0.0675, 0.0599, 0.0674], ["O", 0.9707, 0.3717, 0.5177], ["Be", 0.9909, 0.6812, 0.4214], ["O", 0.3038, 0.7325, 0.4935], ["Be", 0.9596, 0.1995, 0.8178], ["O", 0.4686, 0.8899, 0.5521], ["O", 0.3121, 0.6853, 0.0192], ["Be", 0.9035, 0.3097, 0.0084], ["Si", 0.8949, 0.8693, 0.9016], ["O", 0.5876, 0.0847, 0.457], ["Si", 0.0553, 0.3635, 0.6304], ["Si", 0.87, 0.0941, 0.3167], ["O", 0.7521, 0.4271, 0.7071], ["Be", 0.6169, 0.3625, 0.7008], ["Be", 0.5327, 0.3436, 0.9399], ["Be", 0.4734, 0.4316, 0.4005], ["O", 0.5866, 0.2597, 0.6027], ["Si", 0.796, 0.4577, 0.8354], ["O", 0.6183, 0.4745, 0.4171], ["O", 0.8466, 0.9357, 0.789], ["Be", 0.0498, 0.7631, 0.0276], ["O", 0.6099, 0.9281, 0.3201], ["O", 0.0318, 0.0797, 0.8097], ["O", 0.7473, 0.5703, 0.2594], ["O", 0.8045, 0.1556, 0.8305], ["O", 0.7351, 0.1317, 0.2688], ["O", 0.0743, 0.5067, 0.6626], ["O", 0.7997, 0.3461, 0.9196], ["O", 0.9429, 0.7389, 0.3172], ["Si", 0.6209, 0.5505, 0.9944], ["O", 0.2735, 0.8992, 0.8651], ["Si", 0.0759, 0.0217, 0.6873], ["Si", 0.4259, 0.5614, 0.7293], ["Si", 0.4384, 0.7454, 0.0557], ["O", 0.5681, 0.4249, 0.0379], ["O", 0.836, 0.3939, 0.3494], ["Be", 0.1835, 0.515, 0.7476], ["Si", 0.668, 0.1595, 0.5566], ["N", 0.5853, 0.2838, 0.8228], ["O", 0.0124, 0.4107, 0.0328], ["O", 0.2727, 0.999, 0.1635], ["N", 0.7262, 0.0514, 0.6381], ["O", 0.7431, 0.6884, 0.4355], ["Be", 0.4481, 0.2576, 0.5635], ["O", 0.1122, 0.6287, 0.4434], ["Si", 0.7147, 0.2291, 0.1604], ["O", 0.4261, 0.2596, 0.1486], ["N", 0.6851, 0.5542, 0.8627], ["Be", 0.0605, 0.7938, 0.254], ["Si", 0.561, 0.9505, 0.9736], ["O", 0.5401, 0.6441, 0.0623], ["O", 0.3043, 0.4982, 0.6808], ["Si", 0.298, 0.5536, 0.9653], ["O", 0.434, 0.6941, 0.6814], ["O", 0.4533, 0.4438, 0.2692], ["Be", 0.481, 0.1772, 0.0513], ["O", 0.8104, 0.0172, 0.4244], ["O", 0.0294, 0.8414, 0.1326], ["Be", 0.7142, 0.6468, 0.1588], ["O", 0.6348, 0.9964, 0.8626], ["O", 0.9353, 0.6562, 0.5436], ["O", 0.394, 0.0938, 0.786], ["Si", 0.324, 0.3189, 0.0642], ["Be", 0.6248, 0.6108, 0.4485], ["O", 0.8294, 0.8487, 0.5704], ["O", 0.4121, 0.5527, 0.8699], ["Be", 0.0829, 0.1099, 0.9344], ["Si", 0.4345, 0.7488, 0.5497], ["O", 0.8459, 0.2567, 0.1188], ["O", 0.9517, 0.2008, 0.3589], ["O", 0.6332, 0.9424, 0.0919], ["Si", 0.0388, 0.5296, 0.9586], ["Si", 0.8043, 0.7124, 0.5603], ["O", 0.2909, 0.5873, 0.3043], ["Be", 0.1463, 0.8653, 0.8245], ["Be", 0.3072, 0.3819, 0.598], ["Be", 0.8027, 0.6323, 0.931], ["N", 0.4433, 0.8212, 0.1826], ["O", 0.4066, 0.3673, 0.4979], ["O", 0.192, 0.0907, 0.648], ["O", 0.9861, 0.2987, 0.7318], ["Si", 0.439, 0.2331, 0.8093], ["O", 0.8734, 0.9547, 0.0103], ["O", 0.9684, 0.0396, 0.5915], ["O", 0.8163, 0.7572, 0.9184], ["Be", 0.6685, 0.0335, 0.3614], ["Si", 0.5956, 0.8612, 0.2052], ["O", 0.036, 0.6371, 0.0411], ["Be", 0.6656, 0.5551, 0.7191], ["Si", 0.7122, 0.447, 0.314], ["O", 0.7033, 0.7657, 0.2122], ["N", 0.4015, 0.2753, 0.9433], ["O", 0.4474, 0.0404, 0.9881], ["Si", 0.2361, 0.6861, 0.3781], ["O", 0.1968, 0.2507, 0.0914], ["Si", 0.9715, 0.9663, 0.1101], ["O", 0.0083, 0.2277, 0.9476], ["O", 0.2283, 0.0995, 0.9486], ["N", 0.3134, 0.4631, 0.0803], ["O", 0.3787, 0.9718, 0.3607], ["O", 0.4937, 0.8276, 0.9511], ["O", 0.0955, 0.8872, 0.7078], ["O", 0.7515, 0.5863, 0.0526], ["O", 0.3995, 0.1158, 0.5465], ["Be", 0.317, 0.1293, 0.6561], ["Be", 0.3436, 0.5064, 0.2196], ["Be", 0.5136, 0.3692, 0.1795], ["O", 0.9143, 0.5402, 0.8735], ["Si", 0.3283, 0.0219, 0.8954], ["N", 0.2014, 0.8038, 0.2946], ["O", 0.3744, 0.272, 0.6892], ["O", 0.7768, 0.2303, 0.495], ["O", 0.9242, 0.0034, 0.2342], ["O", 0.517, 0.6723, 0.4738], ["N", 0.171, 0.5303, 0.8838], ["O", 0.5408, 0.4891, 0.6896], ["O", 0.1821, 0.3293, 0.5882], ["Be", 0.0527, 0.5905, 0.5628], ["Be", 0.0885, 0.3003, 0.029], ["O", 0.7196, 0.6568, 0.6532], ["Si", 0.3169, 0.8998, 0.2494], ["Be", 0.7992, 0.7107, 0.3132], ["Si", 0.749, 0.0344, 0.7831], ["Si", 0.839, 0.985, 0.5629], ["Si", 0.8878, 0.2998, 0.4349]]}, "run_times": ["r²SCAN and HSE06 on the channel's crystal in our DFT code (8 atoms): 26 s on 16 vCPUs (Intel Xeon).", "melt, quench and vibrations of the glass with PET-MAD, 6 runs (131 atoms): 1,897 to 3,023 s each on 4 vCPUs (AMD EPYC, Intel Xeon).", "r²SCAN relaxation of the glass in our DFT code, 6 runs (131 atoms): 101 to 487 s each on 16 vCPUs (AMD EPYC, Intel Xeon).", "levels of the glass in our DFT code, once with HSE06 and twice with dielectric-dependent PBE0, 6 runs (131 atoms): 268 to 465 s each on 16 vCPUs (AMD EPYC, Intel Xeon).", "melt and quench of the insulator on the channel with PET-MAD, 10 runs (249 atoms): 627 to 3,431 s each on 16 vCPUs (AMD EPYC, Intel Xeon).", "r²SCAN relaxation of the stack in our DFT code, 10 runs (249 atoms): 78 to 271 s each on 16 vCPUs (AMD EPYC, Intel Xeon)."]}